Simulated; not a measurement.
{"formula": "Na2AgMnF8", "space_group": "Cmmm", "property": "altermagnetism and spin splitting", "method": {"name": "r²SCAN+U (U = 1.7 eV on Mn)", "program": "dft", "known_error": "Its classing of a given order agreed with a second analysis for all 137 antiferromagnets in our tests, so it is as sure as the calculated order and structure."}, "notes": ["The remaining notes are on the crystal's structure and ground state.", "r²SCAN+U can choose the wrong magnetic order, or give one to a crystal that really has none."], "caution": "The crystal's structure or ground state is in some doubt; see the notes after the results.", "values": {"is_altermagnet": false, "largest_spin_moment_within_a_sphere_μB": 2.49}, "structure": {"cell": {"a": 6.767, "b": 7.045, "c": 6.78}, "sites": [["Na", "4k", 0, 0, 0.2565], ["Ag", "2b", 0.5, 0, 0], ["Mn", "2c", 0.5, 0, 0.5], ["F", "4g", 0.2046, 0, 0], ["F", "4h", 0.2334, 0, 0.5], ["F", "8n", 0, 0.3234, 0.3044]], "relaxed_in": "r²SCAN+U (U = 1.7 eV on Mn)", "starting_structure": "a calculated one from the Alexandria database"}, "ground_state": {"method": "r²SCAN+U", "program": "dft", "energy_above_hull_meV_per_atom": 28, "magnetic_order": "antiferromagnetic"}, "notes_on_the_results": {"notes": ["In the calculated order, spins are opposed in all of the Ag–Mn pairs at 3.39 Å and in half of the Ag–Ag pairs at 4.88 Å. The real crystal's pattern can be another.", "It isn't an altermagnet, since a translation takes one spin's atoms to the other's, which makes the two spins' bands the same at every k-point. None of the orders that were searched is one.", "The remaining notes are on the crystal's structure and ground state.", "In rougher runs, whose k-points may differ, another magnetic order lies only 2.9 meV per Ag or Mn atom above the one that is given, and has a gap in r²SCAN+U that is about 0.3 eV narrower.", "The crystal has moments on Ag, which has no U, and in our tests on such compounds the gap in r²SCAN+U was typically a third of HSE06's."]}}